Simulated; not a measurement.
{"material": "amorphous Si₃N₄", "defect": "interstitial Ag", "method": "These results are calculated by density functional theory, in the hybrid HSE06 unless a key names another functional. The film is modelled by 6 periodic cells, with no surface, which were chosen from 32 for a low energy, a wide gap and few dangling bonds. First learned NEP potentials quenched them from the melt at about 20 K/ps and a chosen density, with springs against gas molecules, and the learned PET-MAD-S 1.6 annealed those. r²SCAN then aged each by keeping whichever of over 100 local disturbances lowered it, and r²SCAN+rVV10 relaxed it to zero stress. Plain r²SCAN then relaxed its atoms once more. Each site is a random hollow of a cell. The film only relaxes about the defect, and isn't melted or annealed with it, so an impurity that was there during growth may be bonded otherwise. The search can move the defect by a bond or more, and to another place at each charge. Our plane-wave PAW DFT code relaxed each charge at fixed volume and spin, first in r²SCAN (500 eV) from distorted starts and from the neighbouring charges' structures, and then in HSE06 (450 eV) from the best of those, and at some sites also from the bond that two holes make in the cell with nothing added, at Γ. Spin–orbit coupling and zero-point motion are left out. Charged cells have Kumagai and Oba's correction, and vertical levels that of Gake et al., both in our own code, with the film's dielectric constants from perturbation theory in r²SCAN, at Γ in one to three of its cells. A carrier that is trapped away from the defect gets a point charge of its own, even in a neutral cell. Where such a neutral has one pair and no spin, the defect's point charge is shifted by the dipole of the ions' moves. With a distant carrier the correction is rough, and can be off by more than the error stated below.", "known_error": "In our tests, mostly on vacancies, H and main-group guests in oxides and nitrides, a site's thermodynamic level in HSE06 moved by 0.05 eV in VASP at the same structures (root mean square), by 0.2 in a cell four times as large, and by 0.2 with 60% more starts, which moved a mean of six sites by 0.1. Most hardly moved, and a few by 1 eV or more. Those starts moved HSE06's vertical levels by 0.4 eV, and formation energies in both HSE06 and r²SCAN by 0.2, apart from two sites in Si₃N₄. Where we compared them, HSE06's gaps of such cells lay from about 1.5 eV under measured ones (SiO₂ and AlN) to about 1 over (Nb₂O₅), so whether a level near an edge is in a real film's gap isn't settled.", "check_against_measurements": "We found no measured level of an identified defect in an amorphous nitride. In HSE06, eleven vertical levels in amorphous oxides were 0.9 eV from measured absorption, photoemission and detrapping energies (root mean square), which misses our bar of 0.6, though an absorption also has the attraction that these leave out. The error in a change was 1.2 eV, against 2.1 for predicting none. HSE06's thermodynamic levels in two silicate glasses failed against redox potentials in melts: under 80% of pairs were in order, and changes were worse than predicting none. A melt compensates each charge and these cells don't, and the errors follow the defect's charge, by about 1 eV for each unit.", "definitions": "A level is the Fermi level at which two relaxed charges are equal in energy, whatever barrier lies between them. A vertical level keeps the atoms of its first charge, and has no attraction between electron and hole. Each method's edges are its own highest filled and lowest empty levels of the same cell with nothing added. They can be tail states, and they and the film's own traps can lie on the miscoordinated atoms that a fast quench leaves. U is the level at which a charge gains an electron less that at which it loses one. It is given only at sites where every carrier is on or beside the defect, and the spin on the Ag changes in both steps with no bond between anions made or broken, so its mean needn't be the difference of the mean levels. A carrier counts as spread if under about half of it lies in a sphere of 15 atoms' volume. So small a cell can't hold a shallow, hydrogen-like state. A state with no unpaired electron is spin-restricted. Each method has its own state of each charge, which is the lowest that it found before any correction, except that one with a spread carrier has to be 0.7 eV lower to count, and one with a carrier trapped elsewhere 0.5 eV. Charges that weren't tried can be lower, as the film itself can trap further carriers. A bond is any contact within 0.45 Å of the covalent radii's sum that no third atom bridges at over 80°. But two cations, or two anions, that have two N or O neighbours in common count as bonded only if they share a filled orbital near the gap. Formation energies have the Fermi level at the method's own valence edge, and exchange atoms with fcc Ag. They leave out what the glass itself gained, where undoing the defect shows a gain. If the Ag held all the change, its formal valence would be the charge. An atom's spin or share is that in its Voronoi cell. Where a state lists contacts between the film's cations, two that have an N or O neighbour in common appear only if they share a filled orbital near the gap. A real bond can be missing from that list.", "charges_tried": ["+3", "+2", "+1", "0", "−1"], "site": "5 of 6", "place_angstrom": [0.65, 8.08, 8.56], "the_host_cells_atoms_by_number_of_bonds_in_r2scan": {"N": {"3": 62, "4": 2}, "Si": {"4": 46, "5": 2}}, "structure_before_relaxing_made_from_the_r2scan_host": {"lattice_angstrom": [[10.525, -0.231, 0.111], [-0.231, 10.888, -0.115], [0.111, -0.115, 10.634]], "positions_angstrom": {"N1": [6.14, 2.13, 5.63], "N2": [4.15, 8.65, 9.41], "N3": [0.0, 9.87, 6.11], "N4": [9.1, 1.1, 1.69], "N5": [2.66, 4.14, 2.03], "N6": [0.7, 3.73, 5.88], "N7": [0.6, 5.98, 2.21], "N8": [2.1, 9.37, 7.78], "N9": [10.3, 8.04, 4.06], "N10": [5.44, 8.87, 4.57], "N11": [0.12, 5.37, 7.87], "N12": [2.52, 6.54, 8.42], "N13": [10.25, 6.74, 10.46], "N14": [2.95, 8.1, 3.12], "N15": [2.86, 10.4, 5.28], "N16": [4.92, 2.4, 8.09], "N17": [0.61, 7.28, 6.35], "N18": [9.26, -0.08, 9.71], "N19": [9.66, 2.34, 9.97], "N20": [4.09, 3.38, 10.2], "N21": [3.01, 10.22, 1.38], "N22": [3.93, 6.18, 0.25], "N23": [1.98, 7.76, 0.43], "N24": [7.97, 9.68, 3.12], "N25": [8.22, 8.2, 5.68], "N26": [0.35, 0.19, 3.72], "N27": [6.12, 10.61, 1.55], "N28": [1.26, 1.12, 6.49], "N29": [5.15, 4.62, 6.05], "N30": [10.47, 2.83, 3.38], "N31": [7.03, 5.16, 3.85], "N32": [1.1, 1.26, 0.99], "N33": [8.49, 5.02, 9.68], "N34": [3.44, 2.35, 5.84], "N35": [2.41, 1.85, 3.49], "N36": [1.78, 5.57, 4.56], "N37": [8.13, 8.81, 0.47], "N38": [6.83, 9.54, 8.66], "N39": [6.42, 5.4, 0.99], "N40": [5.69, 7.95, 1.97], "N41": [5.95, 7.3, 7.39], "N42": [8.55, 3.98, 1.61], "N43": [3.24, 7.78, 5.89], "N44": [8.38, 3.35, 5.62], "N45": [6.32, 7.19, 10.03], "N46": [8.67, 6.76, 2.26], "N47": [4.72, 10.14, 7.23], "N48": [7.15, 2.58, 10.06], "N49": [4.84, 0.74, 3.73], "N50": [4.03, 1.66, 1.36], "N51": [7.44, 1.88, 3.26], "N52": [3.21, 0.65, 9.47], "N53": [7.64, 5.71, 6.67], "N54": [7.04, 10.66, 5.75], "N55": [5.97, 4.81, 8.76], "N56": [2.23, 3.36, 8.13], "N57": [9.67, 5.49, 4.77], "N58": [7.55, 1.21, 7.78], "N59": [4.93, 3.42, 3.47], "N60": [4.44, 6.27, 3.86], "N61": [1.66, 4.91, 10.36], "N62": [8.75, 7.65, 8.43], "N63": [0.15, 9.09, 1.59], "N64": [9.34, 1.27, 5.51], "Si65": [6.0, 5.54, 7.22], "Si66": [1.6, 10.38, 6.49], "Si67": [8.34, 9.19, 9.41], "Si68": [9.95, 9.41, 3.14], "Si69": [3.11, 4.68, 0.42], "Si70": [2.07, 8.8, 1.75], "Si71": [3.39, 1.04, 4.69], "Si72": [2.76, 0.76, 0.57], "Si73": [5.68, 3.25, 9.38], "Si74": [6.94, 5.61, 9.91], "Si75": [6.44, 10.62, 7.35], "Si76": [1.4, 4.75, 3.05], "Si77": [4.68, 0.23, 2.08], "Si78": [8.56, 3.54, 10.53], "Si79": [7.62, 5.35, 2.2], "Si80": [7.73, 0.42, 2.46], "Si81": [8.31, 1.43, 9.26], "Si82": [0.03, 0.45, 5.46], "Si83": [3.52, 10.02, 8.53], "Si84": [10.05, 1.04, 0.24], "Si85": [0.92, 6.4, 0.55], "Si86": [4.72, 7.88, 3.34], "Si87": [3.43, 2.38, 8.95], "Si88": [5.4, 6.75, 0.8], "Si89": [5.9, 2.08, 3.99], "Si90": [7.67, 7.37, 7.05], "Si91": [4.92, 2.91, 6.47], "Si92": [7.75, 1.63, 6.09], "Si93": [7.14, 9.31, 4.81], "Si94": [3.21, 7.25, 9.87], "Si95": [9.61, 6.15, 8.97], "Si96": [9.91, 2.84, 5.18], "Si97": [3.59, 2.8, 2.58], "Si98": [9.41, 7.81, 1.01], "Si99": [4.15, 9.3, 5.74], "Si100": [8.1, 4.95, 5.23], "Si101": [0.47, 5.53, 5.91], "Si102": [5.34, 4.91, 4.3], "Si103": [8.87, 2.61, 2.54], "Si104": [2.08, 7.7, 7.17], "Si105": [0.91, 1.52, 2.78], "Si106": [9.96, 6.51, 3.39], "Si107": [2.89, 6.87, 4.43], "Si108": [6.92, 9.07, 1.65], "Si109": [1.61, 4.97, 8.63], "Si110": [10.02, 8.13, 5.72], "Si111": [5.72, 8.21, 8.82], "Si112": [1.89, 2.71, 6.55], "Ag113": [0.65, 8.08, 8.56]}}, "gap_in_hse06_ev": 4.1, "gap_in_r2scan_ev": 3.12, "levels": [{"charges": "+3/+2", "above_valence_edge_in_hse06_ev": 0.72, "below_conduction_edge_in_hse06_ev": 3.38, "above_valence_edge_in_r2scan_ev": -0.24, "notes_on_hse06": ["Here a carrier lies mainly on the film's atoms beyond the defect's first neighbours at charge +3 and +2, in a trap that the film has anyway or that the defect made."]}, {"charges": "+2/+1", "above_valence_edge_in_hse06_ev": 0.06, "below_conduction_edge_in_hse06_ev": 4.04, "above_valence_edge_in_r2scan_ev": -0.39, "notes_on_hse06": ["Here a carrier lies mainly on the film's atoms beyond the defect's first neighbours at charge +2, in a trap that the film has anyway or that the defect made."]}, {"charges": "+1/0", "above_valence_edge_in_hse06_ev": 2.55, "below_conduction_edge_in_hse06_ev": 1.55, "above_valence_edge_in_r2scan_ev": 1.83}, {"charges": "0/−1", "above_valence_edge_in_hse06_ev": 1.24, "below_conduction_edge_in_hse06_ev": 2.87, "above_valence_edge_in_r2scan_ev": 0.62}, {"charges": "+3/+1", "above_valence_edge_in_hse06_ev": 0.39, "below_conduction_edge_in_hse06_ev": 3.71, "above_valence_edge_in_r2scan_ev": -0.31, "notes_on_hse06": ["Here a carrier lies mainly on the film's atoms beyond the defect's first neighbours at charge +3, in a trap that the film has anyway or that the defect made."]}, {"charges": "+1/−1", "above_valence_edge_in_hse06_ev": 1.89, "below_conduction_edge_in_hse06_ev": 2.21, "above_valence_edge_in_r2scan_ev": 1.23}], "vertical_levels": [{"from_charge": "0", "to_charge": "+1", "above_valence_edge_in_hse06_ev": 1.4, "below_conduction_edge_in_hse06_ev": 2.71}, {"from_charge": "0", "to_charge": "−1", "above_valence_edge_in_hse06_ev": 3.58, "below_conduction_edge_in_hse06_ev": 0.53}], "u_by_charge_in_hse06_ev": {"0": -1.31}, "states_in_hse06": [{"charge": "+3", "unpaired_electrons": 0, "carriers": "some trapped elsewhere in the film", "lowest_of_the_charges_tried_at_fermi_levels": "below 0.39 eV", "formation_energy_in_r2scan_ev": 1.02, "correction_included_in_hse06_ev": 2.29, "bonds_of_the_added_Ag": "N at 2.29, N at 2.58, N at 2.59, Si at 2.91 Å", "new_bonds_between_anions": ["N54–N64 at 1.45 Å"], "trapped_pairs": [{"what": "two holes, in a new bond", "mainly_on": [{"atom": "N54", "from_the_added_atom_angstrom": 5.7, "bonds": "N at 1.46, Si at 1.69, Si at 1.75 Å"}, {"atom": "N64", "from_the_added_atom_angstrom": 5.6, "bonds": "N at 1.46, Si at 1.71, Si at 1.72 Å"}]}], "other_minima": [{"uncorrected_energy_over_this_in_hse06_ev": 0.78, "unpaired_electrons": 2}, {"uncorrected_energy_over_this_in_hse06_ev": 1.04, "unpaired_electrons": 2}, {"uncorrected_energy_over_this_in_hse06_ev": 1.81, "unpaired_electrons": 0}], "unpaired_electrons_tried_in_either_method": [0, 2], "starts": {"HSE06": 6, "r²SCAN": 19}, "largest_force_ev_per_angstrom": 0.035, "relaxed_positions_of_atoms_that_moved_over_0.15_angstrom": {"N5": [2.82, 4.27, 2.03], "N6": [0.85, 3.87, 5.79], "N7": [0.74, 6.09, 2.18], "N25": [8.23, 8.02, 5.6], "N26": [0.18, 0.21, 3.76], "N28": [1.0, 1.22, 6.37], "N30": [10.28, 2.64, 3.38], "N36": [1.86, 5.78, 4.6], "N43": [3.29, 7.92, 5.97], "N44": [8.61, 3.27, 5.61], "N54": [7.29, 10.47, 5.81], "N57": [9.75, 5.3, 4.73], "N64": [8.54, 0.55, 5.56], "Si66": [1.46, 10.48, 6.42], "Si76": [1.9, 5.24, 3.01], "Si82": [-0.3, 0.45, 5.46], "Si92": [7.75, 1.93, 6.2], "Si93": [7.17, 9.15, 4.75], "Si96": [10.12, 3.45, 4.85], "Si101": [0.56, 5.62, 6.02], "Si107": [2.99, 7.03, 4.55], "Ag113": [0.68, 9.35, 9.59]}}, {"charge": "+2", "unpaired_electrons": 1, "carriers": "some trapped elsewhere in the film", "formation_energy_in_r2scan_ev": 0.79, "correction_included_in_hse06_ev": 1.32, "bonds_of_the_added_Ag": "N at 2.29, N at 2.51, N at 2.56, Si at 2.90 Å", "atoms_with_most_spin": [{"atom": "N54", "spin": 0.7, "from_the_added_atom_angstrom": 6.0, "bonds": "Si at 1.71, Si at 1.76, Si at 2.09 Å"}], "other_minima": [{"uncorrected_energy_over_this_in_hse06_ev": 0.12, "unpaired_electrons": 1}, {"uncorrected_energy_over_this_in_hse06_ev": 0.9, "unpaired_electrons": 1}], "unpaired_electrons_tried_in_either_method": [1], "starts": {"HSE06": 4, "r²SCAN": 15}, "largest_force_ev_per_angstrom": 0.034, "relaxed_positions_of_atoms_that_moved_over_0.15_angstrom": {"Ag113": [0.67, 9.23, 9.57]}}, {"charge": "+1", "unpaired_electrons": 0, "carriers": "on or beside the defect", "lowest_of_the_charges_tried_at_fermi_levels": "above 0.39 eV and below 1.89 eV", "formation_energy_in_r2scan_ev": 0.4, "correction_included_in_hse06_ev": 0.51, "bonds_of_the_added_Ag": "N at 2.29, N at 2.53, N at 2.57, Si at 2.90 Å", "other_minima": [{"uncorrected_energy_over_this_in_hse06_ev": 0.09, "unpaired_electrons": 0}], "unpaired_electrons_tried_in_either_method": [0, 2], "starts": {"HSE06": 2, "r²SCAN": 16}, "largest_force_ev_per_angstrom": 0.028, "relaxed_positions_of_atoms_that_moved_over_0.15_angstrom": {"Ag113": [0.67, 9.24, 9.57]}}, {"charge": "0", "unpaired_electrons": 1, "carriers": "on or beside the defect", "formation_energy_in_r2scan_ev": 2.23, "bonds_of_the_added_Ag": "N at 2.26, Si at 2.54 Å", "atoms_with_most_spin": [{"atom": "Ag113", "spin": 0.29}, {"atom": "Si67", "spin": 0.22, "from_the_added_atom_angstrom": 2.5, "bonds": "N at 1.77, N at 1.78, N at 1.78, N at 2.01, Ag at 2.54 Å"}, {"atom": "N18", "spin": 0.11, "from_the_added_atom_angstrom": 2.9, "bonds": "Si at 1.76, Si at 1.77, Si at 1.78 Å"}, {"atom": "N62", "spin": 0.1, "from_the_added_atom_angstrom": 2.9, "bonds": "Si at 1.73, Si at 1.75, Si at 2.01 Å"}], "other_minima": [{"uncorrected_energy_over_this_in_hse06_ev": -0.23, "unpaired_electrons": 1, "carriers": "some trapped elsewhere in the film"}], "unpaired_electrons_tried_in_either_method": [1], "starts": {"HSE06": 2, "r²SCAN": 17}, "largest_force_ev_per_angstrom": 0.011, "relaxed_positions_of_atoms_that_moved_over_0.15_angstrom": {"N18": [9.11, 0.03, 9.83], "N62": [8.71, 7.51, 8.4], "Ag113": [0.47, 9.26, 9.26]}}, {"charge": "−1", "unpaired_electrons": 0, "carriers": "on or beside the defect", "lowest_of_the_charges_tried_at_fermi_levels": "above 1.89 eV", "formation_energy_in_r2scan_ev": 2.85, "correction_included_in_hse06_ev": -0.1, "bonds_of_the_added_Ag": "N at 2.34, N at 2.41, N at 2.48 Å", "shortest_new_or_shortened_unbridged_contacts_between_the_films_cations": ["Si68–Si70 at 2.24 Å"], "unpaired_electrons_tried_in_either_method": [0], "starts": {"HSE06": 1, "r²SCAN": 26}, "largest_force_ev_per_angstrom": 0.019, "relaxed_positions_of_atoms_that_moved_over_0.15_angstrom": {"N9": [10.44, 8.02, 3.91], "N14": [3.17, 8.06, 3.21], "N21": [3.26, 10.24, 1.29], "N23": [1.96, 7.88, 0.52], "N24": [7.61, 9.73, 3.12], "N27": [6.15, 10.76, 1.37], "N37": [7.8, 8.67, 0.39], "N45": [6.18, 7.11, 9.96], "N63": [-0.41, 9.35, 1.29], "Si68": [10.91, 9.29, 2.84], "Si70": [2.38, 8.88, 1.94], "Si77": [4.79, 0.33, 2.01], "Si82": [0.06, 0.42, 5.31], "Si86": [4.85, 7.8, 3.44], "Si98": [9.14, 7.84, 1.02], "Si108": [6.78, 9.16, 1.65], "Si110": [10.04, 8.14, 5.56], "Ag113": [0.73, 9.36, 9.82]}}]}